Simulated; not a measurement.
{"formula": "LaAg2Si2", "space_group": "I4/mmm", "property": "electron–phonon coupling and superconductivity", "method": {"name": "Harmonic phonons and their coupling to the electrons by linear response in r²SCAN, without spin–orbit coupling, and then the isotropic Eliashberg equations, with an assumed μ* of 0.13, the conventional value (arXiv:cond-mat/9604124), which we take at the phonons' root mean square energy", "program": "dft", "known_error": "In our tests on 39 superconductors it gave 0.3 to 5.5 times the measured transition temperature, and typically 1.3 times, on 20 its λ was typically 1.5 times the value inferred from experiment, and a few metals that hardly superconduct, or don't, got transitions of up to 12 K."}, "notes": ["The mesh of phonons stands for a supercell 12 Å wide. The electrons' smearing of 0.4 eV, with which the phonons were calculated, can hide a weak charge-density wave. For the sums over the Fermi surface, the phonons and their coupling were interpolated onto a much denser mesh.", "A transition temperature of zero means that none was found down to 0.1 K."], "structure": {"cell": {"a": 4.312, "c": 10.634}, "sites": [["La", "2a", 0, 0, 0], ["Ag", "4d", 0, 0.5, 0.25], ["Si", "4e", 0, 0, 0.39]], "relaxed_in": "r²SCAN", "starting_structure": "a measured one from the Crystallography Open Database"}, "values": {"electron_phonon_coupling_lambda": 0.24, "lambda_by_the_element_that_moves": {"La": 0.05, "Ag": 0.09, "Si": 0.1}, "three_lowest_branches_share_of_lambda_percent": 20, "most_strongly_coupled_share_of_the_zone_that_gives_half_of_lambda_percent": 39, "superconducting_temperature_K": 0.0, "superconducting_temperature_at_other_mu_star_K": {"0.10": 0, "0.16": 0}, "superconducting_temperature_anisotropic_K": 0.0, "sommerfeld_coefficient_with_phonon_enhancement_mJ_per_K2_per_mol_of_formula_units": 3.7, "states_of_both_spins_at_fermi_level_per_eV_per_atom": 0.26, "plasma_energy_eV": 4.3, "root_mean_square_fermi_speed_1e6_m_per_s": 0.74, "coupling_weighted_logarithmic_mean_phonon_energy_meV": 18, "coupling_weighted_root_mean_square_phonon_energy_meV": 23, "lambda_times_mean_square_phonon_energy_meV2": 130, "phonon_energy_below_which_half_of_lambda_lies_meV": 15, "highest_phonon_energy_meV": 53}, "ground_state": {"method": "r²SCAN", "program": "dft", "energy_above_hull_meV_per_atom": 0, "magnetic_order": "none"}, "notes_on_the_results": {"notes": ["With an eighth of the points on the mesh for the Fermi surface, λ comes out 3% lower. The full mesh's density of states is within 3% of the converged one. The phonons' own mesh wasn't refined. At q = (0.5, 0, 0.5) in the reciprocal axes of the cell that is given, where a distortion would double the primitive cell, the phonons are merely interpolated, so an instability there could be missed."]}, "run_times": {"this_property": ["r²SCAN single point, 2 runs (5 atoms): 5 s (128 k-points) and 10 s (864 k-points) on 4 vCPUs (AMD EPYC).", "r²SCAN relaxation (5 atoms, 400 k-points, 2 steps): 10 s on 4 vCPUs (AMD EPYC).", "r²SCAN DFPT electron–phonon coupling with its ground state, Boltzmann resistivity and Eliashberg equations (5 atoms, 432 k-points, 16-point q-mesh, 8,192-point fine k- and q-mesh): 43 min on 16 vCPUs (AMD EPYC).", "Together these used 11 vCPU-hours."]}}